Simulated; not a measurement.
{"formula": "YRhZn3", "space_group": "P2_1/m", "property": "optical response and colour of a metal", "method": {"name": "r²SCAN", "program": "dft", "known_error": "In our tests on 21 metals, its reflectance near 633 nm missed the measured one by 4 percentage points in the median, but by 19 to 28 in copper, TiN and AuAl₂, and in an earlier test by 38 in VN."}, "notes": ["The spectrum is that of independent particles, without local fields or spin–orbit coupling. The free electrons' damping isn't calculated, but taken as 0.1 eV. The transitions between bands are smeared by 0.1 eV, and their lifetimes, which would smooth peaks and dips, are left out.", "A reflectance is a flat surface's at normal incidence, and the colour is that of its mirror reflection in daylight. They and ε are means over polarisations. The film is free-standing and has that mean ε, and the sunlight is AM1.5G. The sphere is far smaller than the wavelength, and a value for a range is a mean over photon energy. The dip is the lowest clear local minimum from 390 to 750 nm, and its place is only rough.", "The lowest plasmon is taken as the first energy at which ε₁ rises through zero with an ε₂ under 2, or under 5 if that zero is sharp. The strongest peak of energy loss can lie far higher. Over 8 eV ε₁ often grazes zero, so the plasmon can be many eV wide, and another zero could have counted. Its energy hasn't been tested against measurement."], "structure": {"cell": {"a": 5.356, "b": 5.32, "c": 5.941, "beta": 92.69}, "sites": [["Y", "2e", 0.1446, 0.25, 0.1835], ["Rh", "2e", 0.9088, 0.25, 0.639], ["Zn", "2e", 0.6228, 0.25, 0.9555], ["Zn", "4f", 0.3346, 0.0098, 0.6639]], "relaxed_in": "r²SCAN", "starting_structure": "a calculated one from the Alexandria database"}, "values": {"unscreened_plasma_energy_of_free_electrons_eV": 3.57, "least_unscreened_plasma_energy_over_polarisations_eV": 3.2, "polarisation_of_plasmon_and_onset": "in the direction in which the crystal conducts best", "lowest_plasmon_eV": 13.76, "interband_onset_eV": null, "reflectance_percent": {"450 nm": 51, "550 nm": 56, "633 nm": 60, "650 nm": 60}, "permittivity_at_633_nm": {"ε1": -4.6, "ε2": 23}, "dip_in_reflectance": {"wavelength_nm": 400, "reflectance_percent": 50}, "interband_ε2": {"0.5 eV": 60, "0.75 eV": 48, "1 eV": 38, "1.25 eV": 34, "1.5 eV": 29, "2 eV": 22, "3 eV": 14, "5 eV": 6.5}, "plasmonic_quality_−ε1/ε2_at_633_nm": 0.21, "colour_CIELAB": {"L*": 80, "a*": 1, "b*": 5, "C*": 5}, "sunlight_absorbed_by_an_opaque_piece_percent": 40, "daylight_through_a_10_nm_film_percent": 24, "width_of_hyperbolic_range_eV": 0.0, "absorption_of_a_small_sphere_in_water_um2_per_um3": {"400 to 700 nm": 16, "700 to 1350 nm": 4.6}, "mean_interband_ε2_from_800_to_2500_nm": 40}, "ground_state": {"method": "r²SCAN", "program": "dft", "energy_above_hull_meV_per_atom": 55, "magnetic_order": "none"}, "notes_on_the_results": {"notes": ["The free electrons' plasma energy is 3.57 eV (4.1 along b, 3.4 at 38° from a and 3.2 at 35° from c). The plasmon is given for light polarised in the direction in which the crystal conducts best. That polarisation's ε₁ first rises through zero at 1.22 eV, but with an ε₂ of 26 that is too damped to count as a plasmon. The lowest zero that is sharp, or has little loss, is the plasmon at 13.76 eV.", "For light polarised in the direction in which the crystal conducts best, the ε₂ of the transitions between bands is already over 1 at 0.3 eV, the lowest energy that is looked at, so no onset is given. A clear window, in which it stays under 1 just above the plasmon, is looked for only where the plasmon lies under 5 eV.", "At 633 nm, depending on the polarisation, the reflectance runs from 58 to 62%, a contrast of 4 points.", "The absorption of a small sphere of it in water has no strong, clear peak between 0.5 and 5 eV, but rises to 81 μm² per μm³ by 5 eV. The sphere's plasmon needs ε₁ near −3.5 and a small ε₂.", "From 0.67 eV to 1.45 eV, ε₁ is negative for one polarisation and positive for another, and that is the widest of several such stretches. But to count as hyperbolic it has to be larger in size than ε₂ in both, and no such range is 0.05 eV wide. Within that stretch it comes nearest at 1.20 eV, where ε is −12 + 41i nearly perpendicular to the ab plane and 9.7 + 37i at 6° from a."]}, "run_times": {"this_property": ["r²SCAN single point with independent-particle optics (10 atoms, 360 k-points, 180-point k-mesh for the optics, 136 bands, k·p interpolation between the k-points): 37 s on 16 vCPUs (AMD EPYC)."]}}